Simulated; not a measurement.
{"formula": "SrNi2Pt", "space_group": "R-3m", "property": "optical response and colour of a metal", "method": {"name": "r²SCAN", "program": "dft", "known_error": "In our tests on 21 metals, its reflectance near 633 nm missed the measured one by 4 percentage points in the median, but by 19 to 28 in copper, TiN and AuAl₂, and in an earlier test by 38 in VN."}, "notes": ["The spectrum is that of independent particles, without local fields or spin–orbit coupling. The free electrons' damping isn't calculated, but taken as 0.1 eV. The transitions between bands are smeared by 0.1 eV, and their lifetimes, which would smooth peaks and dips, are left out.", "A reflectance is a flat surface's at normal incidence, and the colour is that of its mirror reflection in daylight. They and ε are means over polarisations. The film is free-standing and has that mean ε, and the sunlight is AM1.5G. The sphere is far smaller than the wavelength, and a value for a range is a mean over photon energy. The dip is the lowest clear local minimum from 390 to 750 nm, and its place is only rough.", "The lowest plasmon is taken as the first energy at which ε₁ rises through zero with an ε₂ under 2, or under 5 if that zero is sharp. The strongest peak of energy loss can lie far higher."], "structure": {"cell": {"a": 4.215, "c": 15.156}, "sites": [["Sr", "3a", 0, 0, 0], ["Ni", "6c", 0, 0, 0.1847], ["Pt", "3b", 0, 0, 0.5]], "relaxed_in": "r²SCAN", "starting_structure": "a calculated one from the Alexandria database"}, "values": {"unscreened_plasma_energy_of_free_electrons_eV": 3.6, "least_unscreened_plasma_energy_over_polarisations_eV": 1.92, "polarisation_of_plasmon_and_onset": "across c", "lowest_plasmon_eV": 7.12, "interband_onset_eV": null, "reflectance_percent": {"450 nm": 53, "550 nm": 48, "633 nm": 52, "650 nm": 53}, "permittivity_at_633_nm": {"ε1": -2.5, "ε2": 11}, "dip_in_reflectance": {"wavelength_nm": 540, "reflectance_percent": 48}, "interband_ε2": {"0.5 eV": 39, "0.75 eV": 62, "1 eV": 32, "1.25 eV": 24, "1.5 eV": 16, "2 eV": 11, "3 eV": 8.9, "5 eV": 5.6}, "plasmonic_quality_−ε1/ε2_at_633_nm": 0.23, "colour_CIELAB": {"L*": 76, "a*": 3, "b*": -2, "C*": 4}, "sunlight_absorbed_by_an_opaque_piece_percent": 44, "daylight_through_a_10_nm_film_percent": 38, "width_of_hyperbolic_range_eV": 0.21, "absorption_of_a_small_sphere_in_water_um2_per_um3": {"400 to 700 nm": 17, "700 to 1350 nm": 3.9}, "mean_interband_ε2_from_800_to_2500_nm": 36}, "ground_state": {"method": "r²SCAN", "program": "dft", "energy_above_hull_meV_per_atom": 114, "magnetic_order": "none"}, "notes_on_the_results": {"notes": ["The free electrons' plasma energy is 3.60 eV (4.2 across c and 1.9 along c). The plasmon is given for light polarised across c, where the crystal conducts best. With the transitions between bands, the lowest plasmon lies at 7.12 eV, where that polarisation's ε₁ rises through zero and ε₂, with the free electrons' part, is 1.5. By axis, the lowest plasmons are: 7.12 eV across c and 6.23 eV (a zero at 0.50 eV is too damped) along c.", "Up to 8 eV, the mean ε₂ of the transitions between bands has a local peak of 63 at 0.7 eV. For light polarised across c, the ε₂ of the transitions between bands is already over 1 at 0.3 eV, the lowest energy that is looked at, so no onset is given. A clear window, in which it stays under 1 just above the plasmon, is looked for only where the plasmon lies under 5 eV.", "At 633 nm, by axis, ε is −8.1 + 13i across c and 8.6 + 7.0i along c. Depending on the polarisation, it reflects 62% across c and 32% along c, a contrast of 31 points by the unrounded values.", "The absorption of a small sphere of it in water has no strong, clear peak between 0.5 and 5 eV, but rises to 109 μm² per μm³ by 5 eV. The sphere's plasmon needs ε₁ near −3.5 and a small ε₂.", "From 1.48 eV to 1.69 eV the crystal is hyperbolic: ε₁ is negative for one polarisation and positive for another, and in both larger in size than ε₂. The loss matters least at 1.56 eV, where ε is −20 + 18i across c and 9.7 + 6.3i along c. Its lower end is set by the negative ε₁, and just beyond it ε is −23 + 23i across c. Its upper end is set by the negative ε₁, and just beyond it ε is −15 + 15i across c."]}, "run_times": {"this_property": ["r²SCAN single point with independent-particle optics (4 atoms, 700 k-points, 175-point k-mesh for the optics, 77 bands, k·p interpolation between the k-points): 61 s on 4 vCPUs (Intel Xeon)."]}}